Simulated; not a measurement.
{"formula": "TmAgTe2", "space_group": "P-42_1m", "property": "Raman spectrum", "method": {"name": "harmonic modes at Γ, from force constants by displacements in r²SCAN+rVV10, and Born charges and Raman tensors by perturbation theory in r²SCAN, with Placzek's formula for a powder's areas at 532 nm and 300 K, off resonance", "program": "Our DFT code, with our own scripts for the modes, their symmetries and their areas", "known_error": "In our tests on 40 insulators, half of 110 measured Raman lines were met within 1.4%, and nine in ten within 7%; the line of largest area was the one that is measured strongest in 8 of 10 crystals (whose spectra we took from memory), and no efficiency was set against a measured one."}, "notes": ["Strongest means of largest area. Widths aren't calculated, and a narrow line may stand taller.", "Only a few kinds of bond are examined in naming a mode's motion, so it may also stretch others.", "Our tests of these vibrations against measurement had no crystal with a partly filled 4f shell in the core.", "Stability away from Γ wasn't calculated.", "The values leave out spin–orbit coupling.", "The remaining notes are on the crystal's structure and ground state.", "Tm is calculated as trivalent, with its 4f electrons held in the core, so their moment and levels are left out. Its PAW file is pslibrary's, regenerated with an added f projector that was set by agreement with VASP.", "Tm's empty 4f level may really lie below the conduction band, and narrow the gap.", "r²SCAN+rVV10 puts Cu's and Ag's filled d levels too high, so such a compound's gap is typically 0.6 to 1.1 eV too narrow, and can close.", "The ground state's values with spin–orbit coupling are our DFT code's without it, plus the changes that VASP finds in r²SCAN, since our DFT code can't add it with our PAW files that hold 4f electrons in the core."], "caution": "Some of these results are doubtful; see the notes after them.", "structure": {"cell": {"a": 7.041, "c": 4.57}, "sites": [["Ag", "2a", 0, 0, 0], ["Tm", "2c", 0, 0.5, 0.1973], ["Te", "4e", 0.2023, 0.7023, 0.7096]], "relaxed_in": "r²SCAN+rVV10", "starting_structure": "a calculated one from the Materials Project"}, "values": {"lines_allowed_by_symmetry": 14, "strongest_line_cm-1": 130, "strongest_line_percent_of_area": 36, "strongest_line_efficiency_1e-9_per_cm_per_sr": 1600, "total_efficiency_1e-9_per_cm_per_sr": 4600, "lines": [{"frequency_cm-1": 38, "symmetry": "E", "area_percent_of_strongest": null, "kinetic_energy_and_motion": "Ag 42%, Tm 30%, Te 29%"}, {"frequency_cm-1": 41, "symmetry": "B1", "area_percent_of_strongest": null, "kinetic_energy_and_motion": "Ag 67%, Te 33%"}, {"frequency_cm-1": 57, "symmetry": "A1", "area_percent_of_strongest": 3, "kinetic_energy_and_motion": "Tm 68%, Te 32%"}, {"frequency_cm-1": 69, "symmetry": "E", "area_percent_of_strongest": "<1", "kinetic_energy_and_motion": "Ag 76%, Te 22%"}, {"frequency_cm-1": 77, "symmetry": "B2", "area_percent_of_strongest": 12, "kinetic_energy_and_motion": "Ag 75%, Tm 22%"}, {"frequency_cm-1": 89, "symmetry": "B1", "area_percent_of_strongest": "<1", "kinetic_energy_and_motion": "Te 67%, Ag 33%; stretches Ag–Te"}, {"frequency_cm-1": 103, "symmetry": "E", "area_percent_of_strongest": 80, "kinetic_energy_and_motion": "Tm 66%, Te 30%"}, {"frequency_cm-1": 116, "symmetry": "E", "area_percent_of_strongest": 3, "kinetic_energy_and_motion": "Te 52%, Ag 34%; stretches Ag–Te"}, {"frequency_cm-1": 117, "symmetry": "B2", "area_percent_of_strongest": 1, "kinetic_energy_and_motion": "Te 51%, Tm 45%; stretches Tm–Te"}, {"frequency_cm-1": 128, "symmetry": "E", "area_percent_of_strongest": 2, "kinetic_energy_and_motion": "Te 49%, Tm 33%, Ag 19%"}, {"frequency_cm-1": 130, "symmetry": "A1", "area_percent_of_strongest": 100, "kinetic_energy_and_motion": "Te 71%, Tm 29%; stretches Tm–Te"}, {"frequency_cm-1": 133, "symmetry": "A1", "area_percent_of_strongest": 61, "kinetic_energy_and_motion": "Te 97%; stretches Tm–Te"}, {"frequency_cm-1": 143, "symmetry": "E", "area_percent_of_strongest": 18, "kinetic_energy_and_motion": "Te 71%, Tm 24%; stretches Tm–Te"}, {"frequency_cm-1": 154, "symmetry": "B2", "area_percent_of_strongest": 1, "kinetic_energy_and_motion": "Te 97%; stretches Tm–Te"}], "optical_modes_by_where_symmetry_allows_them": {"Raman": "3A1 + 2B1", "Raman and infrared": "3B2 + 6E", "neither Raman nor infrared": "A2"}, "mean_electronic_permittivity": 9.86}, "ground_state": {"method": "r²SCAN+rVV10", "program": "our DFT code", "energy_above_hull_meV_per_atom": 0, "magnetic_order_without_4f_moments": "none"}, "notes_on_the_results": {"notes": ["Its lines under 50 cm⁻¹ aren't counted among the strongest, in the shares or in the efficiencies. They lie close to the laser's own line, and their areas go nearly as the inverse square of an unsure frequency. As calculated, and in percent of the strongest line above 50 cm⁻¹, those areas are 245 at 38 and 6 at 41 cm⁻¹.", "The line at 103 cm⁻¹ is 80% as strong as the strongest, so the calculation's error could make them change places.", "In the vibration at 130 cm⁻¹, with the largest move of an atom taken as 0.1 Å, the first-order changes of length include +0.02 Å for Ag–Te (2.86 Å long) and −0.07 to +0.16 Å for Tm–Te (2.99 to 3.09 Å long, and changing most at 3.00).", "With a least direct gap of only 1.09 eV in r²SCAN+rVV10, the Raman strengths are rough, and in our test a gap of 1.2 eV gave ZnO the wrong strongest line. They grow fast as a gap narrows, so any error in the gap shows in them, and a laser of 2.33 eV that is near the real gap, or above it, gives other strengths, by resonance.", "Polar modes are given at their transverse frequencies, with only the Raman area that is scattered within about 15 cm⁻¹ of those. Their longitudinal and oblique waves scatter at other frequencies, up to 167 cm⁻¹, and are left out of the lines, the total and the shares."]}, "run_times": {"this_property": ["Our DFT code, r²SCAN+rVV10 finite-difference Γ-point phonons with their ground state (8 atoms, 175 k-points): 3.2 min on 16 vCPUs (AMD EPYC).", "Our DFT code, r²SCAN DFPT permittivity and Born charges with their ground state (8 atoms, 175 k-points, 1,400-point k-mesh for the field's response in a reduced basis): 2.9 min on 16 vCPUs (AMD EPYC).", "Our DFT code, r²SCAN DFPT Raman tensors and χ⁽²⁾ with their ground state (8 atoms, 80 k-points, 768-point k-mesh for the field's response in a reduced basis): 21 min on 16 vCPUs (AMD EPYC).", "Together these used 7.2 vCPU-hours."]}}